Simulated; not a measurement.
{"formula": "La2AuN", "space_group": "Pnma", "property": "Mössbauer parameters", "of": {"nucleus": "197Au"}, "method": {"name": "r²SCAN+rVV10", "program": "dft", "known_error": "Those of linear gold(I) were 11 to 38% too small, and those of square-planar gold(III) up to 1.9 mm/s off, most of all where the measured one is near zero."}, "notes": ["Spin–orbit coupling is left out, which can move the gradients at and beside Au. In our tests it moved some heavy elements' by next to nothing, and Bi's in Bi₂Se₃ by over half.", "Where the asymmetry is near 1, the signs and Vzz's axis say little.", "The line was fitted to shifts from −1.47 to +2.45 mm/s, so one outside that range may be further off."], "structure": {"cell": {"a": 7.285, "b": 4.039, "c": 13.709}, "sites": [["La", "4c", 0.1051, 0.25, 0.2286], ["La", "4c", 0.2021, 0.25, 0.9669], ["Au", "4c", 0.1106, 0.25, 0.6422], ["N", "4c", 0.4451, 0.25, 0.4108]], "relaxed_in": "r²SCAN+rVV10", "starting_structure": "a calculated one from the Alexandria database"}, "values": {"sites": {"Au": {"isomer_shift_mm_per_s": null, "quadrupole_splitting_mm_per_s": -1.34, "Vzz_1e21_V_per_m2": -11.4, "asymmetry": 0.81, "Vzz_axis": "at 64° to its shortest bond (to La)"}}}, "ground_state": {"method": "r²SCAN+rVV10", "program": "dft", "energy_above_hull_meV_per_atom": 75, "magnetic_order": "none"}, "notes_on_the_results": {"notes": ["The parameters are for atoms at rest. Velocities are for the γ ray of 77.3 keV. The splitting has the sign of eQVzz, for the ground level's tabulated quadrupole moment Q of +547 mb (Stone, IAEA, INDC(NDS)-0833, 2021).", "At Au the isomer shift comes out as +8.05 mm/s.", "At Au, a coarser mesh of k-points changes the quadrupole splitting by 0.09 mm/s.", "By Löwdin's projections in the DFT code, Au's d orbitals hold 9.62 electrons, and dxy + dx²−y² − (dxz + dyz)/2 − dz² is −0.02, with z along the axis of Vzz. These counts move charge from anions to cations, so they compare only between sites with like neighbours, and to about 0.03 electron. A positive imbalance makes Vzz more positive, but uneven p orbitals, which aren't counted, often outweigh it.", "The isomer shift is against a source in Pt, from the density at the nucleus by a straight line that is fitted to the measured shifts of 12 sites. It misses those by nearly a fifth of their range, so the shift isn't given as a value."]}, "run_times": {"this_property": ["r²SCAN+rVV10 single point with electric field gradients (16 atoms, 504 k-points): 3.0 min on 4 vCPUs (Intel Xeon).", "r²SCAN+rVV10 single point with electric field gradients on a coarser k-mesh as a check (16 atoms, 240 k-points): 7.3 min on 4 vCPUs (Intel Xeon).", "r²SCAN+rVV10 single point (16 atoms, 240 k-points): 28 s on 16 vCPUs (AMD EPYC).", "Together these used 49 vCPU-minutes."]}}